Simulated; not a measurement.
{"material": "amorphous Zr₀.₇Ta₀.₃O₂.₁₅ on 4H-SiC", "family": "amorphous insulators on GaN and silicon carbide", "design": {"channel": "4H-SiC", "host": "Zr", "guest": "Ta", "share": 0.3, "nitrogen": 0}, "what": "one periodic stack of amorphous Zr₀.₇Ta₀.₃O₂.₁₅ and 4H-SiC(0001), with two interfaces", "formula": "Ta8Zr19C120H24O70Si120", "method": "Quenched from the melt with the learned potential PET-MAD, and partly relaxed in r²SCAN with the channel's inner planes held. The barriers use this stack's line-up, HSE06 edges for the channel, and dielectric-dependent PBE0 edges for the vibrating glass. The channel is two mirrored halves, whose backs are capped with hydrogen and face each other across a gap.", "check_against_measurements": {"summary": "Barriers for holes were compared with 18 photoemission values from three groups, mostly of simple oxides on GaN. A change of insulator within one group's values was 0.63 eV off, against 1.03 eV for predicting no change, but among the metal oxides alone it was hardly better than predicting no change. Barriers for electrons failed the same check (1.6 eV off, no better than no change), and oxynitrides, the interface's own dipole and the other properties are unchecked.", "properties": {"barrier for holes": {"bar": "missed, with an error in a change of 0.63 eV, where 0.5 was allowed and predicting no change gives 1.03", "least_change_taken_as_resolved": "0.65 eV"}}, "failed": {"barrier for electrons": "an error in a change of 1.63 eV, against a bar of 0.50 and 1.60 for predicting no change"}}, "known_limit": "Against 12 measured cases on GaN and SiC, ten of this method's conduction edges were within about 0.8 eV, as often high as low. MgO's was about 3 eV too low, and that of an oxide of Al and Ti 1.5 eV too high. So a change in the barrier for electrons between insulators was no better than predicting none.", "caveats": ["By our own rule, a cell is partly crystallised if its cations' strongest Bragg peak is over half a perfect crystal's. Glassy ones have 0.15 to 0.4 of it, and some lie between.", "The hybrid's gaps of these glasses can miss those of real films by about 2 eV either way. Silica's is 9.9 eV against a measured 8.9 (Afanas'ev and Stesmans, 2000), and MgO's barriers on GaN are 2.3 eV for holes and 0.1 for electrons, against a measured 1.2 and 2.8 (Supardan and colleagues, 2019)."], "quench_ps": 13.8, "partly_crystallised": false, "strongest_bragg_peak_of_the_cations": 0.295, "barriers_ev": {"electrons": 0.227, "holes": 2.251}, "r2scan_gap_at_one_k_point_ev": 2.62, "largest_force_left_ev_angstrom": 0.07, "structure_from_learned_potential": {"lattice_angstrom": [[9.228, 5.328, 0.0], [-9.228, 5.328, 0.0], [0.0, 0.0, 43.027]], "sites_fractional": [["Si", 0.9976, 0.495, 0.6397], ["Si", 0.1693, 0.8309, 0.6343], ["Si", 0.0008, 0.001, 0.6369], ["Si", 0.1684, 0.3344, 0.6382], ["Si", 0.3352, 0.6627, 0.6351], ["Si", 0.3306, 0.1639, 0.6367], ["Si", 0.4974, 0.4966, 0.6353], ["Si", 0.6677, 0.8365, 0.638], ["Si", 0.4969, 0.9948, 0.6382], ["Si", 0.6649, 0.3358, 0.6392], ["Si", 0.8326, 0.667, 0.6371], ["Si", 0.8345, 0.1656, 0.6376], ["C", 0.1651, 0.661, 0.6227], ["C", 0.335, 0.9992, 0.6217], ["C", 0.1663, 0.1682, 0.6223], ["C", 0.3326, 0.4967, 0.6214], ["C", 0.5, 0.8324, 0.622], ["C", 0.4991, 0.331, 0.6224], ["C", 0.6655, 0.667, 0.6229], ["C", 0.8339, 0.9999, 0.6223], ["C", 0.6649, 0.1661, 0.6247], ["C", 0.8336, 0.4994, 0.6236], ["C", 0.0004, 0.8323, 0.6225], ["C", 0.0008, 0.3324, 0.6234], ["Si", 0.1657, 0.665, 0.5785], ["Si", 0.3342, 0.0002, 0.5782], ["Si", 0.1664, 0.1674, 0.5786], ["Si", 0.3329, 0.499, 0.5779], ["Si", 0.5003, 0.8336, 0.5784], ["Si", 0.5001, 0.3327, 0.5785], ["Si", 0.6664, 0.667, 0.5787], ["Si", 0.8334, 0.0002, 0.5786], ["Si", 0.666, 0.1667, 0.5795], ["Si", 0.8335, 0.4996, 0.5792], ["Si", 0.9998, 0.8331, 0.5784], ["Si", 0.0002, 0.3331, 0.5791], ["C", 0.1667, 0.5, 0.5639], ["C", 0.3333, 0.8333, 0.5639], ["C", 0.1667, 1.0, 0.5639], ["C", 0.3333, 0.3333, 0.5639], ["C", 0.5, 0.6667, 0.5639], ["C", 0.5, 0.1667, 0.5639], ["C", 0.6667, 0.5, 0.5639], ["C", 0.8333, 0.8333, 0.5639], ["C", 0.6667, 1.0, 0.5639], ["C", 0.8333, 0.3333, 0.5639], ["C", 0.0, 0.6667, 0.5639], ["C", 0.0, 0.1667, 0.5639], ["Si", 0.1667, 0.5, 0.5199], ["Si", 0.3333, 0.8333, 0.5199], ["Si", 0.1667, 1.0, 0.5199], ["Si", 0.3333, 0.3333, 0.5199], ["Si", 0.5, 0.6667, 0.5199], ["Si", 0.5, 0.1667, 0.5199], ["Si", 0.6667, 0.5, 0.5199], ["Si", 0.8333, 0.8333, 0.5199], ["Si", 0.6667, 1.0, 0.5199], ["Si", 0.8333, 0.3333, 0.5199], ["Si", 0.0, 0.6667, 0.5199], ["Si", 0.0, 0.1667, 0.5199], ["C", 0.1667, 0.6667, 0.5052], ["C", 0.3333, 0.0, 0.5052], ["C", 0.1667, 0.1667, 0.5052], ["C", 0.3333, 0.5, 0.5052], ["C", 0.5, 0.8333, 0.5052], ["C", 0.5, 0.3333, 0.5052], ["C", 0.6667, 0.6667, 0.5052], ["C", 0.8333, 0.0, 0.5052], ["C", 0.6667, 0.1667, 0.5052], ["C", 0.8333, 0.5, 0.5052], ["C", 0.0, 0.8333, 0.5052], ["C", 0.0, 0.3333, 0.5052], ["Si", 0.1667, 0.6667, 0.4613], ["Si", 0.3333, 0.0, 0.4613], ["Si", 0.1667, 0.1667, 0.4613], ["Si", 0.3333, 0.5, 0.4613], ["Si", 0.5, 0.8333, 0.4613], ["Si", 0.5, 0.3333, 0.4613], ["Si", 0.6667, 0.6667, 0.4613], ["Si", 0.8333, 0.0, 0.4613], ["Si", 0.6667, 0.1667, 0.4613], ["Si", 0.8333, 0.5, 0.4613], ["Si", 0.0, 0.8333, 0.4613], ["Si", 0.0, 0.3333, 0.4613], ["C", 1.0, 0.5, 0.4469], ["C", 0.1667, 0.8333, 0.4469], ["C", 0.0, 0.0, 0.4469], ["C", 0.1667, 0.3333, 0.4469], ["C", 0.3333, 0.6667, 0.4469], ["C", 0.3333, 0.1667, 0.4469], ["C", 0.5, 0.5, 0.4469], ["C", 0.6667, 0.8333, 0.4469], ["C", 0.5, 1.0, 0.4469], ["C", 0.6667, 0.3333, 0.4469], ["C", 0.8333, 0.6667, 0.4469], ["C", 0.8333, 0.1667, 0.4469], ["Si", 1.0, 0.5, 0.4028], ["Si", 0.1667, 0.8333, 0.4028], ["Si", 0.0, 0.0, 0.4028], ["Si", 0.1667, 0.3333, 0.4028], ["Si", 0.3333, 0.6667, 0.4028], ["Si", 0.3333, 0.1667, 0.4028], ["Si", 0.5, 0.5, 0.4028], ["Si", 0.6667, 0.8333, 0.4028], ["Si", 0.5, 1.0, 0.4028], ["Si", 0.6667, 0.3333, 0.4028], ["Si", 0.8333, 0.6667, 0.4028], ["Si", 0.8333, 0.1667, 0.4028], ["C", 0.1667, 0.6667, 0.3882], ["C", 0.3333, 0.0, 0.3882], ["C", 0.1667, 0.1667, 0.3882], ["C", 0.3333, 0.5, 0.3882], ["C", 0.5, 0.8333, 0.3882], ["C", 0.5, 0.3333, 0.3882], ["C", 0.6667, 0.6667, 0.3882], ["C", 0.8333, 0.0, 0.3882], ["C", 0.6667, 0.1667, 0.3882], ["C", 0.8333, 0.5, 0.3882], ["C", 0.0, 0.8333, 0.3882], ["C", 0.0, 0.3333, 0.3882], ["H", 0.1667, 0.6667, 0.3633], ["H", 0.3333, 0.0, 0.3633], ["H", 0.1667, 0.1667, 0.3633], ["H", 0.3333, 0.5, 0.3633], ["H", 0.5, 0.8333, 0.3633], ["H", 0.5, 0.3333, 0.3633], ["H", 0.6667, 0.6667, 0.3633], ["H", 0.8333, 0.0, 0.3633], ["H", 0.6667, 0.1667, 0.3633], ["H", 0.8333, 0.5, 0.3633], ["H", 0.0, 0.8333, 0.3633], ["H", 0.0, 0.3333, 0.3633], ["Si", 0.0001, 0.5016, 0.9997], ["Si", 0.1642, 0.8332, 0.0002], ["Si", 0.0023, 0.0045, 0.0008], ["Si", 0.1667, 0.337, 0.0002], ["Si", 0.3365, 0.6758, 0.0003], ["Si", 0.3348, 0.1706, 0.9996], ["Si", 0.5006, 0.5058, 0.9981], ["Si", 0.6635, 0.8372, 0.9995], ["Si", 0.5013, 0.0061, 0.003], ["Si", 0.6673, 0.3373, 0.9987], ["Si", 0.8286, 0.6706, 0.999], ["Si", 0.8321, 0.1721, 0.9981], ["C", 0.1667, 0.6684, 0.0147], ["C", 0.3307, 0.0021, 0.0146], ["C", 0.1682, 0.1705, 0.015], ["C", 0.3341, 0.5055, 0.0135], ["C", 0.501, 0.8379, 0.0159], ["C", 0.5012, 0.3382, 0.0133], ["C", 0.6649, 0.671, 0.0143], ["C", 0.833, 0.0041, 0.0129], ["C", 0.6689, 0.1732, 0.0151], ["C", 0.8333, 0.5047, 0.0133], ["C", 0.9979, 0.8351, 0.0144], ["C", 0.9988, 0.3349, 0.0142], ["Si", 0.1667, 0.6667, 0.0585], ["Si", 0.3324, 0.0004, 0.0586], ["Si", 0.167, 0.1673, 0.0586], ["Si", 0.3336, 0.501, 0.058], ["Si", 0.5002, 0.8335, 0.0591], ["Si", 0.5003, 0.3343, 0.0578], ["Si", 0.6663, 0.6673, 0.0582], ["Si", 0.8331, 0.0009, 0.0579], ["Si", 0.6677, 0.1684, 0.0586], ["Si", 0.8331, 0.5008, 0.0579], ["Si", 0.9994, 0.8333, 0.0584], ["Si", 0.9994, 0.3333, 0.0582], ["C", 0.1667, 0.5, 0.073], ["C", 0.3333, 0.8333, 0.073], ["C", 0.1667, 1.0, 0.073], ["C", 0.3333, 0.3333, 0.073], ["C", 0.5, 0.6667, 0.073], ["C", 0.5, 0.1667, 0.073], ["C", 0.6667, 0.5, 0.073], ["C", 0.8333, 0.8333, 0.073], ["C", 0.6667, 1.0, 0.073], ["C", 0.8333, 0.3333, 0.073], ["C", 0.0, 0.6667, 0.073], ["C", 0.0, 0.1667, 0.073], ["Si", 0.1667, 0.5, 0.117], ["Si", 0.3333, 0.8333, 0.117], ["Si", 0.1667, 1.0, 0.117], ["Si", 0.3333, 0.3333, 0.117], ["Si", 0.5, 0.6667, 0.117], ["Si", 0.5, 0.1667, 0.117], ["Si", 0.6667, 0.5, 0.117], ["Si", 0.8333, 0.8333, 0.117], ["Si", 0.6667, 1.0, 0.117], ["Si", 0.8333, 0.3333, 0.117], ["Si", 0.0, 0.6667, 0.117], ["Si", 0.0, 0.1667, 0.117], ["C", 0.1667, 0.6667, 0.1317], ["C", 0.3333, 0.0, 0.1317], ["C", 0.1667, 0.1667, 0.1317], ["C", 0.3333, 0.5, 0.1317], ["C", 0.5, 0.8333, 0.1317], ["C", 0.5, 0.3333, 0.1317], ["C", 0.6667, 0.6667, 0.1317], ["C", 0.8333, 0.0, 0.1317], ["C", 0.6667, 0.1667, 0.1317], ["C", 0.8333, 0.5, 0.1317], ["C", 0.0, 0.8333, 0.1317], ["C", 0.0, 0.3333, 0.1317], ["Si", 0.1667, 0.6667, 0.1756], ["Si", 0.3333, 0.0, 0.1756], ["Si", 0.1667, 0.1667, 0.1756], ["Si", 0.3333, 0.5, 0.1756], ["Si", 0.5, 0.8333, 0.1756], ["Si", 0.5, 0.3333, 0.1756], ["Si", 0.6667, 0.6667, 0.1756], ["Si", 0.8333, 0.0, 0.1756], ["Si", 0.6667, 0.1667, 0.1756], ["Si", 0.8333, 0.5, 0.1756], ["Si", 0.0, 0.8333, 0.1756], ["Si", 0.0, 0.3333, 0.1756], ["C", 1.0, 0.5, 0.1901], ["C", 0.1667, 0.8333, 0.1901], ["C", 0.0, 0.0, 0.1901], ["C", 0.1667, 0.3333, 0.1901], ["C", 0.3333, 0.6667, 0.1901], ["C", 0.3333, 0.1667, 0.1901], ["C", 0.5, 0.5, 0.1901], ["C", 0.6667, 0.8333, 0.1901], ["C", 0.5, 1.0, 0.1901], ["C", 0.6667, 0.3333, 0.1901], ["C", 0.8333, 0.6667, 0.1901], ["C", 0.8333, 0.1667, 0.1901], ["Si", 1.0, 0.5, 0.2341], ["Si", 0.1667, 0.8333, 0.2341], ["Si", 0.0, 0.0, 0.2341], ["Si", 0.1667, 0.3333, 0.2341], ["Si", 0.3333, 0.6667, 0.2341], ["Si", 0.3333, 0.1667, 0.2341], ["Si", 0.5, 0.5, 0.2341], ["Si", 0.6667, 0.8333, 0.2341], ["Si", 0.5, 1.0, 0.2341], ["Si", 0.6667, 0.3333, 0.2341], ["Si", 0.8333, 0.6667, 0.2341], ["Si", 0.8333, 0.1667, 0.2341], ["C", 0.1667, 0.6667, 0.2487], ["C", 0.3333, 0.0, 0.2487], ["C", 0.1667, 0.1667, 0.2487], ["C", 0.3333, 0.5, 0.2487], ["C", 0.5, 0.8333, 0.2487], ["C", 0.5, 0.3333, 0.2487], ["C", 0.6667, 0.6667, 0.2487], ["C", 0.8333, 0.0, 0.2487], ["C", 0.6667, 0.1667, 0.2487], ["C", 0.8333, 0.5, 0.2487], ["C", 0.0, 0.8333, 0.2487], ["C", 0.0, 0.3333, 0.2487], ["H", 0.1667, 0.6667, 0.2736], ["H", 0.3333, 0.0, 0.2736], ["H", 0.1667, 0.1667, 0.2736], ["H", 0.3333, 0.5, 0.2736], ["H", 0.5, 0.8333, 0.2736], ["H", 0.5, 0.3333, 0.2736], ["H", 0.6667, 0.6667, 0.2736], ["H", 0.8333, 0.0, 0.2736], ["H", 0.6667, 0.1667, 0.2736], ["H", 0.8333, 0.5, 0.2736], ["H", 0.0, 0.8333, 0.2736], ["H", 0.0, 0.3333, 0.2736], ["Zr", 0.3826, 0.895, 0.8066], ["O", 0.1472, 0.814, 0.9623], ["Zr", 0.6274, 0.6526, 0.9248], ["O", 0.0176, 0.008, 0.9621], ["O", 0.9923, 0.4793, 0.6778], ["O", 0.6413, 0.4288, 0.8314], ["Ta", 0.9941, 0.7279, 0.757], ["O", 0.5189, 0.0056, 0.8442], ["O", 0.7311, 0.9021, 0.7435], ["O", 0.9932, 0.8919, 0.7336], ["O", 0.5818, 0.9147, 0.7947], ["O", 0.5515, 0.3562, 0.7605], ["O", 0.3813, 0.1777, 0.8786], ["O", 0.7711, 0.2697, 0.8308], ["O", 0.0247, 0.6776, 0.9088], ["Zr", 0.1607, 0.9813, 0.6992], ["O", 0.3307, 0.8429, 0.9123], ["O", 0.6003, 0.6399, 0.7899], ["O", 0.1282, 0.36, 0.7943], ["O", 0.6614, 0.3605, 0.6771], ["Zr", 0.7358, 0.0633, 0.8266], ["O", 0.5099, 0.5219, 0.9604], ["O", 0.3155, 0.1475, 0.6739], ["O", 0.643, 0.8356, 0.9611], ["O", 0.3, 0.5982, 0.7308], ["O", 0.9816, 0.1683, 0.7314], ["O", 0.4817, 0.8777, 0.7329], ["Ta", 0.5076, 0.8797, 0.9339], ["O", 0.2396, 0.8692, 0.8456], ["O", 0.7505, 0.9519, 0.8603], ["Ta", 0.8167, 0.4285, 0.8572], ["O", 0.6813, 0.3601, 0.8891], ["O", 0.5365, 0.759, 0.9072], ["O", 0.6719, 0.8588, 0.6754], ["O", 0.8174, 0.6825, 0.9606], ["O", 0.1865, 0.8346, 0.6727], ["Zr", 0.5154, 0.7313, 0.763], ["O", 0.4883, 0.9712, 0.677], ["O", 0.909, 0.5761, 0.7949], ["O", 0.1482, 0.7787, 0.7282], ["O", 0.8351, 0.1655, 0.6757], ["O", 0.0508, 0.2098, 0.9022], ["O", 0.3272, 0.6804, 0.791], ["O", 0.8283, 0.8173, 0.9056], ["O", 0.1382, 0.1092, 0.777], ["O", 0.9768, 0.1946, 0.8462], ["O", 0.3072, 0.0763, 0.7331], ["O", 0.1867, 0.3561, 0.6769], ["Zr", 0.9391, 0.3307, 0.7142], ["O", 0.5271, 0.508, 0.8908], ["O", 0.8958, 0.6379, 0.8539], ["Zr", 0.456, 0.3648, 0.8579], ["O", 0.3097, 0.332, 0.7353], ["O", 0.5077, 0.008, 0.9655], ["Zr", 0.1586, 0.6381, 0.9317], ["O", 0.3457, 0.7045, 0.9617], ["Zr", 0.104, 0.5353, 0.792], ["Zr", 0.6717, 0.0046, 0.7066], ["O", 0.8175, 0.665, 0.6754], ["Ta", 0.9292, 0.0108, 0.7567], ["O", 0.8974, 0.0744, 0.7957], ["Ta", 0.0932, 0.3816, 0.8735], ["Zr", 0.6874, 0.518, 0.7878], ["Ta", 0.3562, 0.1998, 0.7666], ["O", 0.0136, 0.4843, 0.75], ["Zr", 0.9444, 0.0117, 0.878], ["O", 0.9269, 0.8214, 0.7874], ["O", 0.3387, 0.2753, 0.811], ["Zr", 0.03, 0.7969, 0.8272], ["O", 0.209, 0.5239, 0.9016], ["O", 0.8231, 0.1814, 0.9599], ["O", 0.4013, 0.0722, 0.7887], ["O", 0.008, 0.5001, 0.9617], ["O", 0.7437, 0.2017, 0.7273], ["O", 0.3401, 0.6522, 0.6733], ["Zr", 0.9913, 0.8168, 0.9314], ["O", 0.1124, 0.0001, 0.9061], ["O", 0.5937, 0.0606, 0.9085], ["Zr", 0.3913, 0.9986, 0.8781], ["O", 0.2453, 0.3546, 0.8537], ["Zr", 0.7442, 0.2597, 0.927], ["Zr", 0.1742, 0.1762, 0.9365], ["Zr", 0.314, 0.7782, 0.7047], ["O", 0.0117, 0.0004, 0.6744], ["O", 0.8052, 0.5892, 0.7417], ["O", 0.0475, 0.4877, 0.8417], ["O", 0.489, 0.4875, 0.6741], ["O", 0.166, 0.3268, 0.9624], ["O", 0.3293, 0.1716, 0.9614], ["Ta", 0.1272, 0.2084, 0.8153], ["O", 0.9083, 0.3589, 0.8919], ["O", 0.0528, 0.9963, 0.8403], ["Ta", 0.3446, 0.4739, 0.7074], ["O", 0.1514, 0.7747, 0.7901], ["Zr", 0.6717, 0.5232, 0.703], ["O", 0.6746, 0.3363, 0.9604], ["O", 0.5433, 0.6003, 0.726]]}, "structure_after_r2scan": {"lattice_angstrom": [[9.228, 5.328, 0.0], [-9.228, 5.328, 0.0], [0.0, 0.0, 43.027]], "sites_fractional": [["Si", 0.9979, 0.4942, 0.6394], ["Si", 0.1704, 0.831, 0.6345], ["Si", 0.0016, 0.0003, 0.6368], ["Si", 0.1693, 0.3343, 0.6383], ["Si", 0.3359, 0.6627, 0.6351], ["Si", 0.3318, 0.1638, 0.6364], ["Si", 0.4985, 0.4961, 0.6352], ["Si", 0.6684, 0.8354, 0.6377], ["Si", 0.4986, 0.9948, 0.638], ["Si", 0.6659, 0.335, 0.6386], ["Si", 0.8335, 0.6663, 0.6368], ["Si", 0.8357, 0.1647, 0.6372], ["C", 0.1657, 0.6611, 0.6228], ["C", 0.3361, 0.999, 0.6217], ["C", 0.1671, 0.168, 0.6224], ["C", 0.3336, 0.4968, 0.6215], ["C", 0.5008, 0.8319, 0.622], ["C", 0.4998, 0.3305, 0.6222], ["C", 0.6663, 0.6663, 0.6229], ["C", 0.8347, 0.999, 0.6222], ["C", 0.6663, 0.1658, 0.6246], ["C", 0.8345, 0.499, 0.6234], ["C", 0.0014, 0.8319, 0.6225], ["C", 0.0016, 0.3319, 0.6233], ["Si", 0.1657, 0.6649, 0.5785], ["Si", 0.3345, 0.0001, 0.5782], ["Si", 0.1664, 0.1674, 0.5786], ["Si", 0.333, 0.4989, 0.578], ["Si", 0.5004, 0.8334, 0.5784], ["Si", 0.5, 0.3325, 0.5784], ["Si", 0.6665, 0.6669, 0.5786], ["Si", 0.8337, 0.9999, 0.5786], ["Si", 0.6661, 0.1665, 0.5794], ["Si", 0.8337, 0.4996, 0.5791], ["Si", 1.0, 0.8329, 0.5784], ["Si", 0.0005, 0.333, 0.579], ["C", 0.1667, 0.5, 0.5639], ["C", 0.3333, 0.8333, 0.5639], ["C", 0.1667, 1.0, 0.5639], ["C", 0.3333, 0.3333, 0.5639], ["C", 0.5, 0.6667, 0.5639], ["C", 0.5, 0.1667, 0.5639], ["C", 0.6667, 0.5, 0.5639], ["C", 0.8333, 0.8333, 0.5639], ["C", 0.6667, 1.0, 0.5639], ["C", 0.8333, 0.3333, 0.5639], ["C", 0.0, 0.6667, 0.5639], ["C", 0.0, 0.1667, 0.5639], ["Si", 0.1667, 0.5, 0.5199], ["Si", 0.3333, 0.8333, 0.5199], ["Si", 0.1667, 1.0, 0.5199], ["Si", 0.3333, 0.3333, 0.5199], ["Si", 0.5, 0.6667, 0.5199], ["Si", 0.5, 0.1667, 0.5199], ["Si", 0.6667, 0.5, 0.5199], ["Si", 0.8333, 0.8333, 0.5199], ["Si", 0.6667, 1.0, 0.5199], ["Si", 0.8333, 0.3333, 0.5199], ["Si", 0.0, 0.6667, 0.5199], ["Si", 0.0, 0.1667, 0.5199], ["C", 0.1667, 0.6667, 0.5052], ["C", 0.3333, 0.0, 0.5052], ["C", 0.1667, 0.1667, 0.5052], ["C", 0.3333, 0.5, 0.5052], ["C", 0.5, 0.8333, 0.5052], ["C", 0.5, 0.3333, 0.5052], ["C", 0.6667, 0.6667, 0.5052], ["C", 0.8333, 0.0, 0.5052], ["C", 0.6667, 0.1667, 0.5052], ["C", 0.8333, 0.5, 0.5052], ["C", 0.0, 0.8333, 0.5052], ["C", 0.0, 0.3333, 0.5052], ["Si", 0.1667, 0.6667, 0.4613], ["Si", 0.3333, 0.0, 0.4613], ["Si", 0.1667, 0.1667, 0.4613], ["Si", 0.3333, 0.5, 0.4613], ["Si", 0.5, 0.8333, 0.4613], ["Si", 0.5, 0.3333, 0.4613], ["Si", 0.6667, 0.6667, 0.4613], ["Si", 0.8333, 0.0, 0.4613], ["Si", 0.6667, 0.1667, 0.4613], ["Si", 0.8333, 0.5, 0.4613], ["Si", 0.0, 0.8333, 0.4613], ["Si", 0.0, 0.3333, 0.4613], ["C", 1.0, 0.5, 0.4469], ["C", 0.1667, 0.8333, 0.4469], ["C", 0.0, 0.0, 0.4469], ["C", 0.1667, 0.3333, 0.4469], ["C", 0.3333, 0.6667, 0.4469], ["C", 0.3333, 0.1667, 0.4469], ["C", 0.5, 0.5, 0.4469], ["C", 0.6667, 0.8333, 0.4469], ["C", 0.5, 1.0, 0.4469], ["C", 0.6667, 0.3333, 0.4469], ["C", 0.8333, 0.6667, 0.4469], ["C", 0.8333, 0.1667, 0.4469], ["Si", 1.0, 0.5, 0.4028], ["Si", 0.1667, 0.8333, 0.4028], ["Si", 0.0, 0.0, 0.4028], ["Si", 0.1667, 0.3333, 0.4028], ["Si", 0.3333, 0.6667, 0.4028], ["Si", 0.3333, 0.1667, 0.4028], ["Si", 0.5, 0.5, 0.4028], ["Si", 0.6667, 0.8333, 0.4028], ["Si", 0.5, 1.0, 0.4028], ["Si", 0.6667, 0.3333, 0.4028], ["Si", 0.8333, 0.6667, 0.4028], ["Si", 0.8333, 0.1667, 0.4028], ["C", 0.1667, 0.6667, 0.3882], ["C", 0.3333, 0.0, 0.3882], ["C", 0.1667, 0.1667, 0.3882], ["C", 0.3333, 0.5, 0.3882], ["C", 0.5, 0.8333, 0.3882], ["C", 0.5, 0.3333, 0.3882], ["C", 0.6667, 0.6667, 0.3882], ["C", 0.8333, 0.0, 0.3882], ["C", 0.6667, 0.1667, 0.3882], ["C", 0.8333, 0.5, 0.3882], ["C", 0.0, 0.8333, 0.3882], ["C", 0.0, 0.3333, 0.3882], ["H", 0.1667, 0.6667, 0.3633], ["H", 0.3333, 0.0, 0.3633], ["H", 0.1667, 0.1667, 0.3633], ["H", 0.3333, 0.5, 0.3633], ["H", 0.5, 0.8333, 0.3633], ["H", 0.5, 0.3333, 0.3633], ["H", 0.6667, 0.6667, 0.3633], ["H", 0.8333, 0.0, 0.3633], ["H", 0.6667, 0.1667, 0.3633], ["H", 0.8333, 0.5, 0.3633], ["H", 0.0, 0.8333, 0.3633], ["H", 0.0, 0.3333, 0.3633], ["Si", 0.9993, 0.4994, 1.0], ["Si", 0.1634, 0.8308, 0.0003], ["Si", 0.0012, 0.0021, 0.0009], ["Si", 0.1653, 0.3343, 0.0001], ["Si", 0.3351, 0.673, 0.0006], ["Si", 0.3337, 0.1683, 0.9997], ["Si", 0.4995, 0.5034, 0.9985], ["Si", 0.6628, 0.8348, 0.9998], ["Si", 0.5002, 0.0036, 0.0027], ["Si", 0.6662, 0.3348, 0.9988], ["Si", 0.8276, 0.668, 0.9993], ["Si", 0.831, 0.1696, 0.9983], ["C", 0.1659, 0.6665, 0.0149], ["C", 0.3302, 0.0, 0.0144], ["C", 0.1671, 0.1683, 0.0151], ["C", 0.3328, 0.5031, 0.0135], ["C", 0.5, 0.8359, 0.0159], ["C", 0.5003, 0.3361, 0.0133], ["C", 0.6641, 0.6689, 0.0144], ["C", 0.8324, 0.0021, 0.0129], ["C", 0.6675, 0.1707, 0.015], ["C", 0.8325, 0.5025, 0.0133], ["C", 0.9973, 0.8331, 0.0143], ["C", 0.998, 0.3329, 0.0143], ["Si", 0.1665, 0.6663, 0.0586], ["Si", 0.3323, 0.9999, 0.0585], ["Si", 0.1668, 0.1669, 0.0586], ["Si", 0.3333, 0.5006, 0.058], ["Si", 0.5, 0.8332, 0.0591], ["Si", 0.5002, 0.3339, 0.0578], ["Si", 0.6661, 0.6669, 0.0583], ["Si", 0.833, 0.0005, 0.0579], ["Si", 0.6675, 0.168, 0.0585], ["Si", 0.8329, 0.5003, 0.0579], ["Si", 0.9993, 0.8329, 0.0584], ["Si", 0.9992, 0.3327, 0.0582], ["C", 0.1667, 0.5, 0.073], ["C", 0.3333, 0.8333, 0.073], ["C", 0.1667, 1.0, 0.073], ["C", 0.3333, 0.3333, 0.073], ["C", 0.5, 0.6667, 0.073], ["C", 0.5, 0.1667, 0.073], ["C", 0.6667, 0.5, 0.073], ["C", 0.8333, 0.8333, 0.073], ["C", 0.6667, 1.0, 0.073], ["C", 0.8333, 0.3333, 0.073], ["C", 0.0, 0.6667, 0.073], ["C", 0.0, 0.1667, 0.073], ["Si", 0.1667, 0.5, 0.117], ["Si", 0.3333, 0.8333, 0.117], ["Si", 0.1667, 1.0, 0.117], ["Si", 0.3333, 0.3333, 0.117], ["Si", 0.5, 0.6667, 0.117], ["Si", 0.5, 0.1667, 0.117], ["Si", 0.6667, 0.5, 0.117], ["Si", 0.8333, 0.8333, 0.117], ["Si", 0.6667, 1.0, 0.117], ["Si", 0.8333, 0.3333, 0.117], ["Si", 0.0, 0.6667, 0.117], ["Si", 0.0, 0.1667, 0.117], ["C", 0.1667, 0.6667, 0.1317], ["C", 0.3333, 0.0, 0.1317], ["C", 0.1667, 0.1667, 0.1317], ["C", 0.3333, 0.5, 0.1317], ["C", 0.5, 0.8333, 0.1317], ["C", 0.5, 0.3333, 0.1317], ["C", 0.6667, 0.6667, 0.1317], ["C", 0.8333, 0.0, 0.1317], ["C", 0.6667, 0.1667, 0.1317], ["C", 0.8333, 0.5, 0.1317], ["C", 0.0, 0.8333, 0.1317], ["C", 0.0, 0.3333, 0.1317], ["Si", 0.1667, 0.6667, 0.1756], ["Si", 0.3333, 0.0, 0.1756], ["Si", 0.1667, 0.1667, 0.1756], ["Si", 0.3333, 0.5, 0.1756], ["Si", 0.5, 0.8333, 0.1756], ["Si", 0.5, 0.3333, 0.1756], ["Si", 0.6667, 0.6667, 0.1756], ["Si", 0.8333, 0.0, 0.1756], ["Si", 0.6667, 0.1667, 0.1756], ["Si", 0.8333, 0.5, 0.1756], ["Si", 0.0, 0.8333, 0.1756], ["Si", 0.0, 0.3333, 0.1756], ["C", 1.0, 0.5, 0.1901], ["C", 0.1667, 0.8333, 0.1901], ["C", 0.0, 0.0, 0.1901], ["C", 0.1667, 0.3333, 0.1901], ["C", 0.3333, 0.6667, 0.1901], ["C", 0.3333, 0.1667, 0.1901], ["C", 0.5, 0.5, 0.1901], ["C", 0.6667, 0.8333, 0.1901], ["C", 0.5, 1.0, 0.1901], ["C", 0.6667, 0.3333, 0.1901], ["C", 0.8333, 0.6667, 0.1901], ["C", 0.8333, 0.1667, 0.1901], ["Si", 1.0, 0.5, 0.2341], ["Si", 0.1667, 0.8333, 0.2341], ["Si", 0.0, 0.0, 0.2341], ["Si", 0.1667, 0.3333, 0.2341], ["Si", 0.3333, 0.6667, 0.2341], ["Si", 0.3333, 0.1667, 0.2341], ["Si", 0.5, 0.5, 0.2341], ["Si", 0.6667, 0.8333, 0.2341], ["Si", 0.5, 1.0, 0.2341], ["Si", 0.6667, 0.3333, 0.2341], ["Si", 0.8333, 0.6667, 0.2341], ["Si", 0.8333, 0.1667, 0.2341], ["C", 0.1667, 0.6667, 0.2487], ["C", 0.3333, 0.0, 0.2487], ["C", 0.1667, 0.1667, 0.2487], ["C", 0.3333, 0.5, 0.2487], ["C", 0.5, 0.8333, 0.2487], ["C", 0.5, 0.3333, 0.2487], ["C", 0.6667, 0.6667, 0.2487], ["C", 0.8333, 0.0, 0.2487], ["C", 0.6667, 0.1667, 0.2487], ["C", 0.8333, 0.5, 0.2487], ["C", 0.0, 0.8333, 0.2487], ["C", 0.0, 0.3333, 0.2487], ["H", 0.1667, 0.6667, 0.2736], ["H", 0.3333, 0.0, 0.2736], ["H", 0.1667, 0.1667, 0.2736], ["H", 0.3333, 0.5, 0.2736], ["H", 0.5, 0.8333, 0.2736], ["H", 0.5, 0.3333, 0.2736], ["H", 0.6667, 0.6667, 0.2736], ["H", 0.8333, 0.0, 0.2736], ["H", 0.6667, 0.1667, 0.2736], ["H", 0.8333, 0.5, 0.2736], ["H", 0.0, 0.8333, 0.2736], ["H", 0.0, 0.3333, 0.2736], ["Zr", 0.3832, 0.8852, 0.8066], ["O", 0.1464, 0.8097, 0.9623], ["Zr", 0.6257, 0.645, 0.9252], ["O", 0.0162, 0.0036, 0.9621], ["O", 0.9912, 0.4764, 0.6776], ["O", 0.6423, 0.4231, 0.8313], ["Ta", 0.9983, 0.7209, 0.7567], ["O", 0.5202, 0.9968, 0.8439], ["O", 0.7338, 0.8945, 0.7433], ["O", 0.9976, 0.8849, 0.7336], ["O", 0.5821, 0.9066, 0.7942], ["O", 0.5526, 0.3479, 0.762], ["O", 0.3817, 0.1675, 0.8786], ["O", 0.7701, 0.2612, 0.8306], ["O", 0.0222, 0.672, 0.9092], ["Zr", 0.1638, 0.9843, 0.6988], ["O", 0.3295, 0.8343, 0.9122], ["O", 0.6025, 0.6335, 0.7896], ["O", 0.1272, 0.3495, 0.7954], ["O", 0.663, 0.3577, 0.6766], ["Zr", 0.7352, 0.0535, 0.8264], ["O", 0.5075, 0.5176, 0.9607], ["O", 0.3175, 0.1487, 0.6738], ["O", 0.6424, 0.8319, 0.9613], ["O", 0.3092, 0.5987, 0.731], ["O", 0.9821, 0.1567, 0.7311], ["O", 0.4877, 0.876, 0.7329], ["Ta", 0.5064, 0.8723, 0.9343], ["O", 0.2408, 0.8601, 0.8455], ["O", 0.7478, 0.9392, 0.8595], ["Ta", 0.8157, 0.419, 0.8569], ["O", 0.6774, 0.3499, 0.8885], ["O", 0.5337, 0.7503, 0.9075], ["O", 0.672, 0.855, 0.6754], ["O", 0.8165, 0.6783, 0.9608], ["O", 0.1886, 0.8367, 0.6729], ["Zr", 0.517, 0.7246, 0.7629], ["O", 0.492, 0.9719, 0.677], ["O", 0.9132, 0.5679, 0.7948], ["O", 0.1524, 0.7711, 0.7284], ["O", 0.8376, 0.162, 0.6754], ["O", 0.0409, 0.199, 0.9029], ["O", 0.3283, 0.6713, 0.7914], ["O", 0.8266, 0.8099, 0.9059], ["O", 0.1398, 0.1017, 0.7773], ["O", 0.9734, 0.1841, 0.8467], ["O", 0.3104, 0.0737, 0.733], ["O", 0.1869, 0.3558, 0.6773], ["Zr", 0.9455, 0.3256, 0.713], ["O", 0.5257, 0.4977, 0.8916], ["O", 0.8964, 0.629, 0.8535], ["Zr", 0.4574, 0.3561, 0.8584], ["O", 0.3124, 0.3289, 0.7357], ["O", 0.5076, 0.0047, 0.9651], ["Zr", 0.1564, 0.6319, 0.9318], ["O", 0.3437, 0.7, 0.9619], ["Zr", 0.1041, 0.5249, 0.7921], ["Zr", 0.6758, 0.0014, 0.7064], ["O", 0.8206, 0.6638, 0.6752], ["Ta", 0.9302, 0.0011, 0.7569], ["O", 0.8988, 0.0642, 0.7961], ["Ta", 0.0891, 0.3702, 0.8742], ["Zr", 0.6915, 0.5129, 0.7877], ["Ta", 0.3576, 0.1926, 0.7674], ["O", 0.02, 0.4747, 0.7498], ["Zr", 0.9405, 0.0022, 0.8783], ["O", 0.9283, 0.8122, 0.7872], ["O", 0.3376, 0.2655, 0.8117], ["Zr", 0.0319, 0.7887, 0.8272], ["O", 0.2046, 0.5139, 0.902], ["O", 0.8209, 0.1766, 0.96], ["O", 0.3996, 0.0621, 0.7887], ["O", 0.0078, 0.4971, 0.9619], ["O", 0.751, 0.1999, 0.7271], ["O", 0.3403, 0.6519, 0.6733], ["Zr", 0.9912, 0.8129, 0.932], ["O", 0.1101, 0.9952, 0.9062], ["O", 0.5929, 0.0517, 0.9085], ["Zr", 0.393, 0.99, 0.878], ["O", 0.2407, 0.3388, 0.855], ["Zr", 0.7402, 0.2529, 0.9275], ["Zr", 0.1729, 0.1721, 0.9367], ["Zr", 0.3203, 0.7803, 0.7045], ["O", 0.0124, 0.9987, 0.6744], ["O", 0.8094, 0.5803, 0.7415], ["O", 0.0465, 0.4768, 0.8421], ["O", 0.4917, 0.4863, 0.674], ["O", 0.1639, 0.3222, 0.9623], ["O", 0.3271, 0.1676, 0.9616], ["Ta", 0.1257, 0.1973, 0.8161], ["O", 0.904, 0.3491, 0.8919], ["O", 0.0515, 0.9873, 0.8405], ["Ta", 0.3488, 0.471, 0.7077], ["O", 0.153, 0.7669, 0.79], ["Zr", 0.6768, 0.5202, 0.7024], ["O", 0.6725, 0.3323, 0.9604], ["O", 0.5478, 0.5943, 0.7259]]}, "definitions": "The barrier for holes is the channel's valence edge less the insulator's, and that for electrons is the insulator's conduction edge less the channel's. By our own rule, the glass's valence edge passes over one filled level for every 20 anions, which in oxides usually puts it 0.2 to 0.7 eV under the highest, and with nitrogen can put it further. Its conduction edge passes over up to as many empty levels that are spread over fewer than ten atoms.", "run_times": ["r²SCAN and HSE06 on the channel's crystal (8 atoms): 8 s on 16 vCPUs (Intel Xeon).", "melt, quench and vibrations of the glass with PET-MAD, 6 runs (104 atoms): 2,234 to 3,612 s each on 4 vCPUs (AMD EPYC).", "r²SCAN relaxation of the glass in the DFT code, 6 runs (104 atoms): 154 to 640 s each on 16 vCPUs (AMD EPYC, Intel Xeon).", "levels of the glass in the DFT code, once with HSE06 and twice with dielectric-dependent PBE0, 6 runs (104 atoms): 223 to 588 s each on 16 vCPUs (AMD EPYC, Intel Xeon).", "melt and quench of the insulator on the channel with PET-MAD, 10 runs (265 atoms): 1,071 to 1,588 s each on 16 vCPUs (AMD EPYC, Intel Xeon).", "r²SCAN relaxation of the stack in the DFT code, 10 runs (361 atoms): 168 to 583 s each on 16 vCPUs (Intel Xeon)."]}